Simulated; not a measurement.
{"guest": "Ga", "face": "NiSi(111)", "about": "Ga in place of Ni, from the face inwards. That bears on whether it gathers at the face of a growing film of NiSi, or is buried in it. The face was cut from the crystal with a = 5.16, b = 3.36, c = 5.60 Å, with Ni and Si outermost.", "method": "Plane-wave PAW DFT in VASP 6.6.1, with its usual datasets at 450 eV. rev-vdW-DF2 made the structures, from the proposals of the learned potential PET-MAD. RPBE, BEEF-vdW and r²SCAN+rVV10 are single points on those, with all lengths scaled to each one's own lattice. The face is an ideal one, in a small cell with no other defect, and energies are electronic unless they say otherwise. The slab is Ni36Si40, 10.7 Å thick with its lowest 26 atoms held, in a cell of 0.77 nm² by 24.3 Å. Its k-mesh is 2×3 shifted for structures and 4×5 shifted for energies, which are extrapolated from a Gaussian smearing of 0.2 eV, and have a dipole correction. The slab's runs have no spin, and each state was tested for a magnet from one start in rev-vdW-DF2. As the clean slab relaxed, an atom moved by 0.33 Å from the ideal cut. Against rev-vdW-DF2's, lengths are +1.0% in RPBE, +0.5% in BEEF-vdW, -0.8% in r²SCAN+rVV10. The guest is counted from GaH3 less 3/2 H2, in the gas, and the atom that it replaces from ferromagnetic solid Ni, which needn't be in equilibrium with this compound.", "search": "One Ni atom was replaced in each of 4 of its planes. At each site, PET-MAD relaxed 32 starts up to 1.5 Å off the site, and DFT the lowest one or two that stayed within 2.4 Å of it and left the other atoms on theirs. Any structure in which whole planes of the film had slid was set aside, even if lower, since these values are for the unfaulted film. The guest may be lower between the atoms, on top of the face, or where a neighbour has filled the site, none of which is sought here, and nor is any barrier.", "known_errors": ["Our check against measurements, mostly quoted ones, had only lone atoms in pure metals, with no halogen and only two on a lattice site. It added the interstitials' zero-point energies. For the deepest H's energy against the enthalpy of solution in the bulk, in 14 cases (H), rev-vdW-DF2 was off by a mean 0.11 eV (24% of their mean size), and by 21% in the changes between them, which met our mark. The first figure is 42% in RPBE, 52% in BEEF-vdW and 23% in r²SCAN+rVV10. For the face's state against the deepest, beside the enthalpy of segregation, in 15 cases (C, S, Si and H), rev-vdW-DF2 was off by a mean 0.29 eV (23% of their mean size), and by 56% in the changes between them, which missed our mark. The first figure is 25% in RPBE, 25% in BEEF-vdW and 30% in r²SCAN+rVV10. Those on a lattice site were off by 0.70 eV (50%) and 0.75 eV (79%), against measurements that we had marked beforehand as weak.", "In random samples, the differences between a case's states and tops moved by a mean 0.01 eV (1% of their mean size) and at most 0.10 eV, in 174 cases, with two more k-points each way in rev-vdW-DF2. Lone atoms' formation energies then moved by a mean 0.01 eV (1% of their mean size) and at most 0.14 eV, in 171 cases. The Bader charges' grid wasn't tested.", "Our DFT code, a second code with its own datasets, differed on the energies between states and tops by a mean 0.02 eV (1% of their mean size) and at most 0.14 eV, in 122 cases, and in r²SCAN+rVV10 by a mean 0.02 eV (1% of their mean size) and at most 0.15 eV, in 122 cases. It didn't repeat the formation energies.", "On lattice sites, a larger slab moved those differences in rev-vdW-DF2 by a mean 0.11 eV (13% of their mean size) and at most 0.53 eV, in 18 cases, and the formation energies by a mean 0.09 eV (5% of their mean size) and at most 0.59 eV, in 20 cases.", "Between the atoms, a larger slab moved those differences in rev-vdW-DF2 by a mean 0.08 eV (4% of their mean size) and at most 0.37 eV, in 9 cases, and the formation energies by a mean 0.05 eV (4% of their mean size) and at most 0.20 eV, in 9 cases.", "With three times the starts, on the same potential, 1 of 119 states and 1 of 15 tops were new or over 0.05 eV lower."], "sites": [{"site_under_the_outermost_atoms_Å": 0.3, "the_guest_lies": "beside or over the vacancy, rather than in it", "formation_energy_eV": {"rev-vdW-DF2": -0.72, "RPBE": -0.42, "BEEF-vdW": -0.66, "r²SCAN+rVV10": -0.73, "range": "0.31 eV, 49% of their mean size", "signs": "agree"}, "energy_over_that_at_4.0_Å_eV": {"rev-vdW-DF2": -1.56, "RPBE": -1.53, "BEEF-vdW": -1.6, "r²SCAN+rVV10": -1.61, "range": "0.08 eV, 5% of their mean size", "signs": "agree"}, "in_rev-vdW-DF2": {"move_off_the_site_Å": 0.88, "height_over_the_clean_face's_outermost_atoms_Å": 0.54, "nearest_neighbours_Å": {"Si": [2.45, 2.54, 2.57, 2.86, 2.93], "Ni": [2.75]}, "bader_charge_e": 0.18, "largest_move_of_a_film_atom_Å": 0.39, "it_and_its_neighbours_Å": "Ga 0.00 0.00 0.54; Si -2.29 -0.49 -0.20; Si 2.44 -0.13 -0.14; Si 0.52 2.38 -0.28; Ni -1.86 1.69 -0.57; Si 1.21 -2.29 -0.66; Si 0.64 -0.20 -2.31"}}, {"site_under_the_outermost_atoms_Å": 0.5, "the_guest_lies": "in the site", "formation_energy_eV": {"rev-vdW-DF2": -0.99, "RPBE": -0.67, "BEEF-vdW": -0.89, "r²SCAN+rVV10": -1.06, "range": "0.39 eV, 43% of their mean size", "signs": "agree"}, "energy_over_that_at_4.0_Å_eV": {"rev-vdW-DF2": -1.83, "RPBE": -1.78, "BEEF-vdW": -1.83, "r²SCAN+rVV10": -1.94, "range": "0.16 eV, 9% of their mean size", "signs": "agree"}, "in_rev-vdW-DF2": {"move_off_the_site_Å": 0.36, "height_over_the_clean_face's_outermost_atoms_Å": -0.32, "nearest_neighbours_Å": {"Ni": [2.47, 2.66, 2.85], "Si": [2.54, 2.65, 2.7, 2.77]}, "bader_charge_e": 0.24, "largest_move_of_a_film_atom_Å": 1.24, "it_and_its_neighbours_Å": "Ga 0.00 0.00 -0.32; Ni 2.13 -1.25 -0.32; Si -2.51 0.31 -0.55; Si 0.18 0.87 -2.81; Ni 0.20 -1.43 -2.56; Si 2.49 1.02 -0.18; Si -0.90 2.54 0.36; Ni 0.98 2.49 -1.30"}}, {"site_under_the_outermost_atoms_Å": 1.7, "the_guest_lies": "in the site", "formation_energy_eV": {"rev-vdW-DF2": 0.32, "RPBE": 0.67, "BEEF-vdW": 0.47, "r²SCAN+rVV10": 0.35, "range": "0.35 eV, 77% of their mean size", "signs": "agree"}, "energy_over_that_at_4.0_Å_eV": {"rev-vdW-DF2": -0.52, "RPBE": -0.44, "BEEF-vdW": -0.47, "r²SCAN+rVV10": -0.53, "range": "0.09 eV, 18% of their mean size", "signs": "agree"}, "in_rev-vdW-DF2": {"move_off_the_site_Å": 0.31, "height_over_the_clean_face's_outermost_atoms_Å": -1.45, "nearest_neighbours_Å": {"Si": [2.44, 2.55, 2.58, 2.59, 2.6, 2.65], "Ni": [2.51, 2.58, 2.7, 2.88]}, "bader_charge_e": 0.14, "largest_move_of_a_film_atom_Å": 0.51, "it_and_its_neighbours_Å": "Ga 0.00 0.00 -1.45; Si 1.65 0.19 -3.24; Ni 2.17 -1.27 -1.37; Si 0.26 -1.64 0.49; Si 0.57 2.04 0.02; Ni -1.97 -1.22 -0.30; Si -1.90 1.10 -0.08; Si -1.51 1.62 -2.81; Si -1.81 -1.62 -2.52; Ni 0.77 2.34 -2.56; Ni -0.04 -1.42 -3.96"}}, {"site_under_the_outermost_atoms_Å": 4.0, "the_guest_lies": "in the site", "formation_energy_eV": {"rev-vdW-DF2": 0.84, "RPBE": 1.11, "BEEF-vdW": 0.94, "r²SCAN+rVV10": 0.88, "range": "0.27 eV, 29% of their mean size", "signs": "agree"}, "in_rev-vdW-DF2": {"move_off_the_site_Å": 0.1, "height_over_the_clean_face's_outermost_atoms_Å": -3.89, "nearest_neighbours_Å": {"Si": [2.44, 2.5, 2.51, 2.51, 2.53, 2.61], "Ni": [2.6, 2.64, 2.65, 2.68]}, "bader_charge_e": 0.16, "largest_move_of_a_film_atom_Å": 0.22, "it_and_its_neighbours_Å": "Ga 0.00 0.00 -3.89; Si -1.81 -0.19 -2.26; Si 1.42 -1.63 -2.62; Si -0.91 -1.81 -5.37; Si -0.66 1.50 -5.80; Si 1.72 1.66 -3.05; Ni 1.68 1.25 -5.43; Si 1.81 -1.06 -5.45; Ni -2.28 1.31 -4.15; Ni -0.92 -2.31 -2.97; Ni -0.09 1.47 -1.64"}}], "doubts": ["Some of these results are doubtful; see the notes after them."], "notes_on_the_results": {"doubts": ["The state at 0.5 Å has one of the film's atoms 1.2 Å off its site, so its energy includes that rearrangement.", "The state at 1.7 Å isn't the lowest that was found. A structure with the guest over 2.4 Å from the site lies 0.70 eV lower, in rev-vdW-DF2 on the structures' mesh, and such structures weren't sought for themselves."]}, "run_times": ["a search with the learned potential PET-MAD, 5 runs (76 atoms): 60 to 97 s each on 16 vCPUs (AMD EPYC).", "rev-vdW-DF2 single point on a slab in our DFT code, 5 runs (76 atoms): 61 to 112 s each on 16 vCPUs (Intel Xeon).", "r²SCAN+rVV10 single point on a slab in our DFT code, 5 runs (76 atoms): 158 to 235 s each on 16 vCPUs (Intel Xeon)."]}